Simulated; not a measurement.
{"formula": "YCo2Ga", "space_group": "R-3m", "property": "electric field gradients and quadrupole couplings", "method": {"name": "r²SCAN", "program": "dft", "known_error": "In our tests on 74 crystals, none a known magnet or with a U, 83 quadrupole couplings lay typically 10% from the measured ones, but small ones can be far off, and in four salts with nearly degenerate d orbitals Fe's Mössbauer splittings were mostly 1.6 to 3 times too large."}, "notes": ["The gradients are for atoms at rest. Vzz is the tensor's principal value of largest size. A coupling is the size of eQVzz/h, for the isotope's tabulated quadrupole moment Q (Stone, IAEA, INDC(NDS)-0833, 2021).", "The gradients are those of the magnetic state, whose order, uneven filling of the orbitals or slight distortion can give a site a gradient or an asymmetry that the structure's symmetry forbids. Where it makes a site's atoms differ, the largest is given. An NQR line leaves out the hyperfine field of that order, which would split it.", "The remaining notes are on the crystal's structure and ground state.", "r²SCAN puts the magnetic metals Cr, Fe and Co too low in energy beside many of their compounds, so one that has been made can seem unstable, most of all where that element is among its competing phases.", "r²SCAN can give a metal moments that are too large, or that the real one lacks, and can choose the wrong order."], "caution": "Some of these results are doubtful; see the notes after them.", "values": {"sites": {"Y": {"Vzz_1e21_V_per_m2": -11.3, "asymmetry": 0.0}, "Co": {"Vzz_1e21_V_per_m2": 4.7, "asymmetry": 0.0, "isotope": "59Co", "quadrupole_coupling_size_MHz": 47.8, "highest_NQR_line_MHz": 10.2}, "Ga": {"Vzz_1e21_V_per_m2": 12.1, "asymmetry": 0.0, "Vzz_axis": "along c", "isotope": "69Ga", "quadrupole_coupling_size_MHz": 50.0, "highest_NQR_line_MHz": 25.0}}}, "structure": {"cell": {"a": 4.138, "c": 14.578}, "sites": [["Y", "3a", 0, 0, 0], ["Co", "6c", 0, 0, 0.1833], ["Ga", "3b", 0, 0, 0.5]], "relaxed_in": "r²SCAN", "starting_structure": "a calculated one from the Alexandria database"}, "ground_state": {"method": "r²SCAN", "program": "dft", "energy_above_hull_meV_per_atom": 147, "magnetic_order": "ferromagnetic", "kind_of_order_is_decided_in_this_method": false}, "notes_on_the_results": {"notes": ["By Löwdin's projections, Ga's p orbital along the axis of Vzz holds 0.98 electrons, and the two across it 1.01 each on average. These counts move charge from anions to cations, so they compare only between sites with like neighbours, and to about 0.03 electron. In our tests an imbalance of under 0.2 electron followed the gradient poorly.", "At Y and Co, a coarser mesh of k-points may change the gradient by up to a quarter, or by 0.04 × 10²¹ V/m² where it is small.", "The remaining notes are on the crystal's structure and ground state.", "Another structure of this formula, one built by analogy in space group Pmma, lies 109 meV per atom below the crystal.", "The magnetic order is undecided, since the lowest states are too close to rank with confidence."]}, "run_times": {"this_property": ["r²SCAN single point with electric field gradients, 2 runs (4 atoms, spin-polarised): 22 s (5,600 k-points) and 2.6 min (15,680 k-points) on 16 vCPUs.", "r²SCAN single point (4 atoms, 4,000 k-points, spin-polarised): 33 s on 16 vCPUs (Intel Xeon).", "Together these used 56 vCPU-minutes."]}}